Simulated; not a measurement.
{"series": "Exchange of Me-amd in M(Me-amd)2 with H2O, in the gas", "what_changes": "the central atom, M", "about": "These values are gathered from the members' own records, and the series may have further members that aren't given here. A pair of members is compared in the methods that have both. The methods disagree on it if two put it in opposite orders, each by more than any stated margin, and it's otherwise too close to tell if one is within that margin. Signs are counted likewise. A percentage is null where the mean size is within the margin. Agreement between methods doesn't show that they're right.", "quantities": [{"quantity": "the reaction's enthalpy at 298 K, in kJ/mol", "methods_and_checks": ["Single points, in Gaussian bases, on PBE0-D3(BJ) structures, with shared vibrational and spin–orbit terms. CCSD(T) is in a triple-zeta basis, with MP2's correction to quadruple zeta. A member may never have been made. The check that follows covers only the members that are marked as within it. On 30 measured exchange enthalpies (nearly all the mean, per ligand, of replacing all of a centre's halides, methyls or hydrides with HF or water), ωB97M-V is off by a mean of 5 kJ/mol (11%), and passes the marks that were set beforehand."], "members": [{"member": "Mg(Me-amd)2", "ωB97M-V": 47.3, "PBE0-D3(BJ)": 53.1, "r²SCAN-D4": 51.1, "ωB97M(2)": 50.2, "CCSD(T)": 53.0}, {"member": "Ca(Me-amd)2", "ωB97M-V": 34.1, "PBE0-D3(BJ)": 38.5, "r²SCAN-D4": 35.0, "ωB97M(2)": 38.3, "CCSD(T)": 46.7}, {"member": "Sr(Me-amd)2", "ωB97M-V": 32.0, "PBE0-D3(BJ)": 35.3, "r²SCAN-D4": 31.5, "ωB97M(2)": 35.2, "CCSD(T)": 43.1}, {"member": "Ba(Me-amd)2", "ωB97M-V": 11.6, "PBE0-D3(BJ)": 11.5, "r²SCAN-D4": 7.3, "ωB97M(2)": 14.1, "CCSD(T)": 19.7}, {"member": "Mn(Me-amd)2", "ωB97M-V": 41.8, "PBE0-D3(BJ)": 42.5, "r²SCAN-D4": 38.1, "ωB97M(2)": 44.3, "CCSD(T)": 51.5}, {"member": "Fe(Me-amd)2", "note": "The methods disagree on the spin of Fe(Me-amd)2: the triplet is lower in ωB97M(2). Every value is for the quintet.", "ωB97M-V": 31.7, "PBE0-D3(BJ)": 32.9, "r²SCAN-D4": 26.8, "ωB97M(2)": 37.9}, {"member": "Ru(Me-amd)2", "ωB97M-V": 124.6, "PBE0-D3(BJ)": 127.7, "r²SCAN-D4": 118.9, "ωB97M(2)": 134.8}, {"member": "Co(Me-amd)2", "note": "The methods disagree on the spin of Co(Me-amd)2: the doublet is lower in r²SCAN-D4 and ωB97M(2). Every value is for the quartet.", "ωB97M-V": 55.3, "PBE0-D3(BJ)": 57.0, "r²SCAN-D4": 52.1, "ωB97M(2)": 59.2}, {"member": "Ni(Me-amd)2", "note": "ωB97M-V's reaction energy is 39 kJ/mol below CCSD(T)'s 100 (both electronic), so the main value is unsure. Its own record has more doubts.", "ωB97M-V": 62.2, "PBE0-D3(BJ)": 62.4, "r²SCAN-D4": 72.8, "ωB97M(2)": 123.0, "CCSD(T)": 100.8}, {"member": "Pd(Me-amd)2", "ωB97M-V": 131.2, "PBE0-D3(BJ)": 136.4, "r²SCAN-D4": 129.5, "ωB97M(2)": 143.2, "CCSD(T)": 147.9}, {"member": "Pt(Me-amd)2", "ωB97M-V": 146.3, "PBE0-D3(BJ)": 151.4, "r²SCAN-D4": 134.3, "ωB97M(2)": 154.0, "CCSD(T)": 154.9}, {"member": "Cu(Me-amd)2", "ωB97M-V": 52.4, "PBE0-D3(BJ)": 56.6, "r²SCAN-D4": 48.3, "ωB97M(2)": 54.4}, {"member": "Zn(Me-amd)2", "ωB97M-V": 35.3, "PBE0-D3(BJ)": 38.3, "r²SCAN-D4": 37.4, "ωB97M(2)": 38.8, "CCSD(T)": 47.8}, {"member": "Ge(Me-amd)2", "ωB97M-V": -17.3, "PBE0-D3(BJ)": -12.0, "r²SCAN-D4": -14.8, "ωB97M(2)": -14.2, "CCSD(T)": -10.4}, {"member": "Sn(Me-amd)2", "ωB97M-V": 9.1, "PBE0-D3(BJ)": 12.8, "r²SCAN-D4": 9.9, "ωB97M(2)": 12.1, "CCSD(T)": 16.4}], "agreement": {"margin": 4.0, "all methods": {"on_each_member's_sign": {"agree": 15, "disagree": 0}, "on_each_pair's_order": {"agree": 92, "disagree": 0, "too_close_to_tell": 13}}, "PBE0-D3(BJ) against ωB97M-V": {"on_each_member's_sign": {"agree": 15, "disagree": 0}, "on_each_pair's_order": {"agree": 94, "disagree": 0, "too_close_to_tell": 11}, "mean_difference": 3.12, "mean_absolute_difference_as_percent_of_the_mean_size": 5.6, "mean_absolute_difference_in_changes_between_members_as_percent_of_their_mean_size": 4.5}, "r²SCAN-D4 against ωB97M-V": {"on_each_member's_sign": {"agree": 15, "disagree": 0}, "on_each_pair's_order": {"agree": 93, "disagree": 0, "too_close_to_tell": 12}, "mean_difference": -1.29, "mean_absolute_difference_as_percent_of_the_mean_size": 7.3, "mean_absolute_difference_in_changes_between_members_as_percent_of_their_mean_size": 11.3}, "ωB97M(2) against ωB97M-V": {"on_each_member's_sign": {"agree": 15, "disagree": 0}, "on_each_pair's_order": {"agree": 97, "disagree": 0, "too_close_to_tell": 8}, "mean_difference": 8.51, "mean_absolute_difference_as_percent_of_the_mean_size": 15.3, "mean_absolute_difference_in_changes_between_members_as_percent_of_their_mean_size": 20.1}, "CCSD(T) against ωB97M-V": {"on_each_member's_sign": {"agree": 11, "disagree": 0}, "on_each_pair's_order": {"agree": 49, "disagree": 0, "too_close_to_tell": 6}, "mean_difference": 12.5, "mean_absolute_difference_as_percent_of_the_mean_size": 24.3, "mean_absolute_difference_in_changes_between_members_as_percent_of_their_mean_size": 15.4}}}, {"quantity": "the saddle point's enthalpy over the separate reactants at 298 K, in kJ/mol", "methods_and_checks": ["Single points, in Gaussian bases, on PBE0-D3(BJ) structures, with shared vibrational and spin–orbit terms. CCSD(T) is in a triple-zeta basis, with MP2's correction to quadruple zeta. A member may never have been made. The check that follows covers only the members that are marked as within it. A check on 9 measured activation energies (of β-hydride elimination from alkyls of B, Al and Ga, and of the decay of SiH4, Si2H6 and GeH4) missed its marks, as only 5 gave a saddle in PBE0. With ωB97M-V added for such saddles, 9 of the same cases give one, and ωB97M-V is off by a mean of 10 kJ/mol (6.3%), and most on Si2H6, whose saddle lies under its products. Its changes between like molecules are 83% off, and too few are clear for a verdict. Any complex of the two reactants isn't calculated here. Where a Lewis acid meets a base such as NH3 or H2O, the barrier from their complex can be higher by 100 kJ/mol or more."], "members": [{"member": "Mg(Me-amd)2", "note": "The saddle lies below the separate reactants, which first bind to each other. In enthalpy the saddle lies below the separate products, so parting those takes more than this barrier.", "ωB97M-V": -43.5, "PBE0-D3(BJ)": -48.1, "r²SCAN-D4": -52.9, "ωB97M(2)": -42.0, "CCSD(T)": -42.7}, {"member": "Ca(Me-amd)2", "note": "The saddle lies below the separate reactants, which first bind to each other. In enthalpy the saddle lies below the separate products, so parting those takes more than this barrier.", "ωB97M-V": -62.8, "PBE0-D3(BJ)": -69.4, "r²SCAN-D4": -75.7, "ωB97M(2)": -62.1, "CCSD(T)": -62.0}, {"member": "Sr(Me-amd)2", "note": "The saddle lies below the separate reactants, which first bind to each other. In enthalpy the saddle lies below the separate products, so parting those takes more than this barrier.", "ωB97M-V": -68.5, "PBE0-D3(BJ)": -74.8, "r²SCAN-D4": -80.9, "ωB97M(2)": -67.9, "CCSD(T)": -68.5}, {"member": "Ba(Me-amd)2", "note": "The saddle lies below the separate reactants, which first bind to each other. In enthalpy the saddle lies below the separate products, so parting those takes more than this barrier.", "ωB97M-V": -71.6, "PBE0-D3(BJ)": -77.4, "r²SCAN-D4": -82.9, "ωB97M(2)": -70.7, "CCSD(T)": -68.6}, {"member": "Ru(Me-amd)2", "note": "In enthalpy the saddle lies below the separate products, so parting those takes more than this barrier.", "ωB97M-V": 14.6, "PBE0-D3(BJ)": 15.4, "r²SCAN-D4": 10.1, "ωB97M(2)": 19.6}, {"member": "Ni(Me-amd)2", "note": "The saddle is a singlet, and leads to products of that spin or to their complex. Reaching the triplet product needs a change of spin, and a saddle in that spin may lie lower. In enthalpy the saddle lies below the separate products, so parting those takes more than this barrier. ωB97M-V's reaction energy is 39 kJ/mol below CCSD(T)'s 100 (both electronic), so the main value is unsure. In ωB97M-V, the saddle is a mixture of spins (⟨S²⟩ is 0.54, against 0.00 for a pure singlet), and its energy isn't corrected for that. Its own record has more doubts.", "ωB97M-V": 24.0, "PBE0-D3(BJ)": 19.1, "r²SCAN-D4": 24.9, "ωB97M(2)": 58.6, "CCSD(T)": 42.3}, {"member": "Pd(Me-amd)2", "note": "In enthalpy the saddle lies below the separate products, so parting those takes more than this barrier.", "ωB97M-V": 34.6, "PBE0-D3(BJ)": 37.0, "r²SCAN-D4": 28.8, "ωB97M(2)": 41.5, "CCSD(T)": 42.8}, {"member": "Pt(Me-amd)2", "note": "In enthalpy the saddle lies below the separate products, so parting those takes more than this barrier.", "ωB97M-V": 66.5, "PBE0-D3(BJ)": 70.5, "r²SCAN-D4": 60.2, "ωB97M(2)": 71.8, "CCSD(T)": 75.2}, {"member": "Cu(Me-amd)2", "note": "The saddle lies below the separate reactants, which first bind to each other. In enthalpy the saddle lies below the separate products, so parting those takes more than this barrier.", "ωB97M-V": -5.0, "PBE0-D3(BJ)": -5.8, "r²SCAN-D4": -13.2, "ωB97M(2)": -2.3}, {"member": "Ge(Me-amd)2", "ωB97M-V": 38.9, "PBE0-D3(BJ)": 47.3, "r²SCAN-D4": 46.4, "ωB97M(2)": 41.1, "CCSD(T)": 35.9}, {"member": "Sn(Me-amd)2", "note": "The saddle lies below the separate reactants, which first bind to each other. In enthalpy the saddle lies below the separate products, so parting those takes more than this barrier.", "ωB97M-V": -20.8, "PBE0-D3(BJ)": -26.9, "r²SCAN-D4": -32.9, "ωB97M(2)": -18.6, "CCSD(T)": -17.7}], "agreement": {"margin": 4.0, "all methods": {"on_each_member's_sign": {"agree": 10, "disagree": 0, "too_close_to_tell": 1}, "on_each_pair's_order": {"agree": 50, "disagree": 3, "too_close_to_tell": 2}}, "PBE0-D3(BJ) against ωB97M-V": {"on_each_member's_sign": {"agree": 11, "disagree": 0}, "on_each_pair's_order": {"agree": 53, "disagree": 0, "too_close_to_tell": 2}, "mean_difference": -1.77, "mean_absolute_difference_as_percent_of_the_mean_size": 11.2, "mean_absolute_difference_in_changes_between_members_as_percent_of_their_mean_size": 10.0}, "r²SCAN-D4 against ωB97M-V": {"on_each_member's_sign": {"agree": 11, "disagree": 0}, "on_each_pair's_order": {"agree": 53, "disagree": 0, "too_close_to_tell": 2}, "mean_difference": -6.77, "mean_absolute_difference_as_percent_of_the_mean_size": 20.3, "mean_absolute_difference_in_changes_between_members_as_percent_of_their_mean_size": 12.1}, "ωB97M(2) against ωB97M-V": {"on_each_member's_sign": {"agree": 10, "disagree": 0, "too_close_to_tell": 1}, "on_each_pair's_order": {"agree": 51, "disagree": 2, "too_close_to_tell": 2}, "mean_difference": 5.69, "mean_absolute_difference_as_percent_of_the_mean_size": 13.9, "mean_absolute_difference_in_changes_between_members_as_percent_of_their_mean_size": 13.6}, "CCSD(T) against ωB97M-V": {"on_each_member's_sign": {"agree": 9, "disagree": 0}, "on_each_pair's_order": {"agree": 32, "disagree": 2, "too_close_to_tell": 2}, "mean_difference": 4.43, "mean_absolute_difference_as_percent_of_the_mean_size": 10.6, "mean_absolute_difference_in_changes_between_members_as_percent_of_their_mean_size": 11.3}}}]}